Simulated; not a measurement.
{"material": "amorphous Ta₅₆Ti₂₉Ba₁₅ oxide", "family": "optical oxide films and glasses", "design": {"base": "Ta", "second": "Ba", "second_percent": 15, "third": "Ti", "third_percent": 29, "fourth": null, "fourth_percent": 0}, "nominal_atomic_percent": {"Ba": 4.79, "O": 68.05, "Ta": 17.89, "Ti": 9.27}, "method": "One cell of this glass, which learned potentials quenched from the melt and DFT then relaxed. One cell's values scatter about the glass's. Springs kept the hot anions from pairing. So fast a quench leaves more disorder than a real glass has, and the composition may really crystallise or unmix. VASP then calculated the cells in r²SCAN+rVV10 at one k-point, without spin. A cell counts as relaxed if no force is over 0.15 eV/Å. A learned potential proposes how the ions follow a strain or a field, and directions in which it slides are pinned. That can leave one cell's modulus a fifth too high. The moduli are Voigt's averages, an upper bound. Neighbours are counted within 1.32 times the cation's usual distance to its three nearest anions, and their means are over the cations. The mean bond length averages each kind of bond's median. The formation energy is from the elements' crystals and molecules, whose runs had their own cutoff and k-meshes, with no correction. The electrons' responses are plain r²SCAN's. The spectrum is of independent electrons on a finer mesh, with the empty bands raised by HSE06's shift. Tauc's line is fitted where α is 30,000 to 200,000 per cm, and no gap is given where it ends well below the cells' lowest transitions. The index is at 633 nm, from ε∞ in a finite field, with that spectrum's dispersion.", "check_against_measurements": {"summary": "Against measurements on dense films and bulk glasses of oxides and oxynitrides, this method's mean error, and its root-mean-square error in a change, were: density 1% low and 5% (45 cases); Young's modulus 18% low and 21% (29 cases); index 1% high and 3% (34 cases); dielectric constant κ 3% low and 37% (76 cases); Tauc gap 13% low and 23% (31 cases, and 1 with no value). Over amorphous materials of all sorts, they were 1% high and 2% for 50 bond lengths, and 1% high and 13% for 53 coordination numbers. No formation energy or thermal conductivity was compared.", "properties": {"density": {"bar": "met", "least_change_taken_as_resolved": "12%"}, "Young's modulus": {"bar": "missed, with an error in a change of 21% (23% among films), against a bar of 11% and 64% for predicting no change", "least_change_taken_as_resolved": "26%"}, "refractive index": {"bar": "missed, with an error in a change of 4.1% among films, against a bar of 3.5% and 19% for predicting no change", "least_change_taken_as_resolved": "7%"}, "dielectric constant κ": {"bar": "missed, with an error in a change of 37% (45% among films), against a bar of 15% and 90% for predicting no change", "least_change_taken_as_resolved": "57%"}, "Tauc gap": {"bar": "missed, with an error in a change of 23%, against a bar of 9% and 39% for predicting no change", "least_change_taken_as_resolved": "26%"}, "mean bond length": {"bar": "missed, with an error in a change of 2.7% among films, against a bar of 2% and 22% for predicting no change", "least_change_taken_as_resolved": "4%"}, "mean coordination number": {"bar": "missed, with an error in a change of 13% (15% among films), against a bar of 10% and 69% for predicting no change", "least_change_taken_as_resolved": "17%"}}}, "atoms_in_the_cell": {"Ba": 5, "O": 70, "Ta": 18, "Ti": 10}, "density_g_per_cm3": 6.399, "youngs_modulus_gpa": 91.412, "mean_coordination": 6.061, "mean_bond_length_angstrom": 2.141, "formation_energy_ev_per_atom": -3.192, "bulk_modulus_gpa": 81.235, "shear_modulus_gpa": 34.825, "failures": [], "structure_from_the_learned_potential": {"cubic_cell_side_angstrom": 11.341, "positions_angstrom": {"Ba": [[2.097, 3.686, 5.894], [8.871, 4.546, 8.13], [6.045, 9.783, 4.699], [4.181, 2.647, 10.575], [2.347, 9.36, 10.158]], "O": [[1.59, 9.44, 1.374], [9.921, 9.361, 8.336], [8.18, 10.385, 3.489], [9.415, 4.972, 0.333], [9.187, 4.424, 5.209], [1.366, 4.173, 3.279], [4.462, 7.918, 8.528], [0.329, 7.017, 4.242], [11.33, 7.869, 10.073], [0.873, 6.188, 0.985], [3.557, 7.623, 0.586], [10.086, 8.49, 0.941], [10.439, 8.659, 5.901], [7.724, 2.673, 6.404], [8.027, 1.724, 3.968], [6.513, 5.593, 4.33], [5.462, 3.053, 1.824], [8.548, 2.193, 1.354], [7.201, 8.928, 1.46], [7.281, 7.872, 8.264], [8.245, 6.827, 5.738], [1.311, 2.665, 9.148], [8.372, 9.803, 6.473], [10.18, 5.323, 2.897], [5.328, 2.385, 4.329], [3.378, 0.266, 9.282], [2.176, 9.297, 4.108], [10.423, 2.663, 3.505], [2.884, 1.017, 6.457], [0.535, 0.693, 1.727], [7.789, 4.521, 2.623], [10.199, 2.696, 9.575], [6.101, 0.482, 2.206], [11.138, 5.308, 9.904], [11.097, 10.39, 10.752], [4.227, 5.268, 10.025], [4.617, 8.932, 2.533], [10.771, 9.554, 3.139], [1.678, 8.021, 7.518], [0.656, 10.502, 5.655], [0.893, 5.139, 7.5], [2.95, 2.076, 2.067], [4.207, 4.966, 3.98], [2.041, 4.072, 11.103], [8.001, 9.884, 10.144], [8.974, 7.332, 10.366], [3.78, 0.193, 3.866], [5.7, 10.393, 8.302], [9.681, 0.634, 5.684], [5.221, 9.616, 10.976], [2.447, 6.857, 2.903], [5.132, 1.958, 8.019], [8.656, 7.502, 3.278], [3.264, 6.141, 6.353], [3.561, 9.92, 6.548], [5.644, 0.478, 6.098], [5.017, 7.685, 5.674], [9.297, 10.942, 1.419], [4.745, 3.847, 6.303], [6.873, 4.67, 9.732], [11.283, 3.179, 1.054], [1.435, 1.435, 4.245], [10.717, 2.771, 6.668], [3.932, 5.04, 1.334], [5.997, 5.734, 7.359], [11.165, 0.203, 8.033], [5.987, 6.467, 1.734], [10.115, 6.832, 7.805], [6.159, 7.39, 10.532], [2.112, 6.622, 9.78]], "Ta": [[5.421, 4.813, 2.536], [2.706, 5.867, 0.08], [5.028, 5.687, 5.68], [10.312, 10.52, 6.661], [8.766, 8.02, 7.054], [9.462, 3.818, 1.75], [7.961, 0.675, 2.433], [11.207, 10.349, 1.297], [5.534, 8.175, 1.009], [1.164, 2.315, 2.6], [3.548, 8.023, 6.95], [8.48, 5.765, 4.044], [5.906, 2.31, 6.203], [9.444, 2.472, 5.14], [5.756, 5.975, 9.262], [0.63, 6.629, 8.439], [6.416, 9.189, 9.522], [4.262, 0.242, 7.691]], "Ti": [[2.388, 11.296, 5.036], [11.228, 1.988, 8.286], [2.811, 8.523, 2.493], [10.338, 6.668, 11.222], [4.696, 1.574, 2.882], [0.816, 5.882, 2.88], [0.337, 8.815, 4.523], [8.804, 9.029, 2.34], [0.326, 3.648, 10.512], [9.79, 9.123, 10.129]]}}, "structure_relaxed_by_dft": {"cubic_cell_side_angstrom": 11.288, "positions_angstrom": {"Ba": [[2.068, 3.667, 5.85], [8.834, 4.487, 8.147], [6.018, 9.774, 4.682], [4.245, 2.71, 10.53], [2.356, 9.328, 10.09]], "O": [[1.636, 9.424, 1.363], [9.879, 9.27, 8.299], [8.193, 10.349, 3.526], [9.356, 4.872, 0.262], [9.217, 4.438, 5.189], [1.359, 4.155, 3.268], [4.406, 7.897, 8.44], [0.344, 6.943, 4.286], [11.234, 7.792, 10.03], [0.864, 6.168, 0.976], [3.553, 7.606, 0.603], [10.061, 8.456, 0.936], [10.32, 8.611, 5.855], [7.721, 2.698, 6.364], [7.989, 1.745, 3.942], [6.495, 5.504, 4.314], [5.463, 2.992, 1.765], [8.496, 2.145, 1.293], [7.182, 8.91, 1.48], [7.205, 7.759, 8.269], [8.16, 6.799, 5.7], [1.334, 2.628, 9.125], [8.277, 9.764, 6.516], [10.122, 5.308, 2.83], [5.341, 2.428, 4.269], [3.367, 0.303, 9.265], [2.19, 9.212, 4.14], [10.363, 2.648, 3.448], [2.825, 1.056, 6.453], [0.534, 0.704, 1.685], [7.748, 4.479, 2.598], [10.161, 2.657, 9.54], [6.065, 0.428, 2.237], [11.082, 5.275, 9.854], [11.059, 10.32, 10.686], [4.187, 5.314, 9.932], [4.603, 8.9, 2.559], [10.779, 9.485, 3.125], [1.621, 7.997, 7.442], [0.648, 10.419, 5.667], [0.924, 5.08, 7.507], [2.936, 2.069, 2.06], [4.181, 4.943, 3.922], [2.045, 4.064, 11.033], [7.967, 9.865, 10.074], [8.878, 7.286, 10.387], [3.763, 0.21, 3.873], [5.653, 10.356, 8.24], [9.623, 0.627, 5.65], [5.211, 9.608, 10.939], [2.438, 6.802, 2.876], [5.119, 1.992, 7.981], [8.65, 7.472, 3.275], [3.208, 6.142, 6.27], [3.523, 9.929, 6.492], [5.6, 0.52, 6.049], [4.993, 7.663, 5.612], [9.273, 10.878, 1.43], [4.671, 3.832, 6.257], [6.809, 4.649, 9.699], [11.248, 3.166, 1.046], [1.398, 1.399, 4.237], [10.698, 2.745, 6.64], [3.977, 5.003, 1.266], [5.972, 5.683, 7.283], [11.109, 0.176, 8.02], [5.983, 6.449, 1.771], [10.046, 6.76, 7.759], [6.105, 7.379, 10.502], [2.094, 6.637, 9.734]], "Ta": [[5.438, 4.75, 2.515], [2.696, 5.845, 0.077], [4.983, 5.672, 5.615], [10.227, 10.459, 6.651], [8.697, 7.959, 7.042], [9.406, 3.757, 1.72], [7.923, 0.662, 2.429], [11.184, 10.29, 1.287], [5.509, 8.142, 1.022], [1.146, 2.303, 2.596], [3.492, 8.014, 6.855], [8.452, 5.737, 4.025], [5.885, 2.348, 6.149], [9.411, 2.474, 5.13], [5.741, 5.99, 9.178], [0.625, 6.595, 8.397], [6.373, 9.169, 9.473], [4.226, 0.295, 7.66]], "Ti": [[2.372, 11.231, 5.05], [11.206, 1.955, 8.261], [2.811, 8.479, 2.49], [10.27, 6.598, 11.192], [4.666, 1.557, 2.859], [0.795, 5.854, 2.879], [0.346, 8.753, 4.542], [8.782, 9.006, 2.344], [0.322, 3.615, 10.47], [9.734, 9.059, 10.105]]}}, "run_times": ["melt and quench on the learned potential PET-MAD-S 1.6 (with VASP's single points, to correct its pressure), 6 runs (100 to 103 atoms): 4,367 to 10,646 s each on 4 vCPUs (AMD EPYC, Intel Xeon).", "r²SCAN+rVV10 relaxation in VASP, 6 runs (100 to 103 atoms): 562 to 2,664 s each on 16 vCPUs (AMD EPYC, Intel Xeon).", "r²SCAN response to a field in VASP, 4 runs (100 to 101 atoms): 2,208 to 2,983 s each on 16 vCPUs (AMD EPYC).", "r²SCAN+rVV10 force constants in VASP, 4 runs (100 to 101 atoms): 510 to 1,164 s each on 16 vCPUs (AMD EPYC, Intel Xeon).", "r²SCAN+rVV10 elastic constants in VASP, 6 runs (100 to 103 atoms): 1,360 to 2,057 s each on 16 vCPUs (AMD EPYC, Intel Xeon).", "HSE06 levels in VASP, 4 runs (100 to 101 atoms): 368 to 752 s each on 16 vCPUs (AMD EPYC, Intel Xeon).", "r²SCAN optical spectrum in VASP, 4 runs (100 to 101 atoms): 876 to 1,280 s each on 16 vCPUs (AMD EPYC, Intel Xeon).", "r²SCAN response to a field in VASP (again, by damped steps, as the Born charges had missed their sum rule) (101 atoms): 2,784 s on 16 vCPUs (Intel Xeon)."]}